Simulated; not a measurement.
{"formula": "Cd2Zn2Te3Se", "space_group": "C2", "property": "piezoelectric response", "method": {"name": "r²SCAN+rVV10, from the Berry phases and stresses of strained cells, the Born charges and the vibrations at Γ, at 0 K, with the response to a field in r²SCAN", "program": "dft", "known_error": "In our tests of r²SCAN on three crystals like wurtzite, d₃₃ was 2 to 20% from the measured one, and a soft crystal's coefficients, or those whose electrons' and atoms' parts largely cancel, can be much further off."}, "notes": ["The coefficients are the independent ones of one domain, in Voigt's notation, with x along a and y in the plane of a and b. e is for a held strain, and d for a free crystal.", "The values leave out spin–orbit coupling.", "The remaining notes are on the crystal's structure and ground state.", "The gap in r²SCAN+rVV10 is typically 20 to 30% too narrow, by our tests.", "With spin–orbit coupling a gap in r²SCAN+rVV10 is usually too narrow, so it needn't be nearer the real one than the gap without."], "caution": "Some of these results are doubtful; see the notes after them.", "structure": {"cell": {"a": 13.68, "b": 6.223, "c": 6.215, "beta": 116.54}, "sites": [["Cd", "4c", 0.1208, 0, 0.8609], ["Zn", "4c", 0.12, 0.4766, 0.3829], ["Te", "2a", 0, 0.711, 0], ["Te", "4c", 0.2501, 0.2364, 0.2751], ["Se", "2b", 0, 0.2624, 0.5]], "relaxed_in": "r²SCAN+rVV10", "starting_structure": "a calculated one from the Open Quantum Materials Database"}, "values": {"largest_longitudinal_e_C_per_m2": 0.08, "largest_longitudinal_d_pC_per_N": 1.4, "largest_shear_d_pC_per_N": 2.5, "size_of_hydrostatic_d_pC_per_N": 0.3, "largest_longitudinal_g_mV_m_per_N": 15.3, "largest_thickness_coupling_k2_percent": 0.1, "largest_shear_thickness_coupling_k2_percent": 0.2, "largest_clamped_film_e31f_C_per_m2": 0.07, "largest_harvesting_figure_GPa": 0.0, "e_C_per_m2": {"e14": 0.01, "e16": -0.05, "e21": -0.06, "e22": -0.02, "e23": 0.04, "e25": 0.04, "e34": 0.04, "e36": 0.04}, "d_pC_per_N": {"d14": 0.6, "d16": -2.1, "d21": -1.1, "d22": -0.3, "d23": 1.1, "d25": 1.2, "d34": 1.6, "d36": 1.4}, "elastic_constants_GPa": {"C11": 73.8, "C12": 42.2, "C13": 32.5, "C22": 67.1, "C23": 43.0, "C33": 76.3, "C44": 26.0, "C55": 16.7, "C66": 26.6, "C15": -7.9, "C25": 0.2, "C35": 6.8, "C46": -0.1}}, "ground_state": {"method": "r²SCAN+rVV10", "program": "dft", "energy_above_hull_meV_per_atom": 23, "magnetic_order": "none"}, "notes_on_the_results": {"notes": ["The longitudinal e is largest in size along (x, y, z) = (−0.77, 0.60, 0.21), at −0.08 C/m². Of that, +0.73 comes from the electrons with the atoms held, and −0.81 from the atoms' shifts.", "A plate's most nearly longitudinal thickness vibration has a coupling k² of up to 0.1%, with the plate's normal along (x, y, z) = (−0.77, 0.61, 0.20). Along it, the static permittivity with the cell held is 10.4, and the stiffness against stretching is 85 GPa. A shear thickness vibration's k² is up to 0.2%, with the normal along (x, y, z) = (−0.34, 0.71, 0.62). Its motion is along (x, y, z) = (0.88, 0.03, 0.47), with an e of 0.07 C/m² in size and a stiffness at zero field of 26.5 GPa. The static permittivity along that normal is 10.5.", "In a film that its substrate holds in the plane, the transverse coefficient e₃₁,f, which is the charge on its faces for a stretch in the plane, is up to 0.07 C/m² in size, with the film's normal along (x, y, z) = (−0.80, 0.56, 0.21). With that normal, e₃₁,f is +0.07 C/m² for a stretch along (x, y, z) = (0.50, 0.45, 0.74), against +0.05 for one across that. Of the +0.07, −0.62 comes from the electrons with the atoms held, and +0.69 from the atoms' shifts. The harvesting figure e₃₁,f²/ε is under 0.1 GPa.", "In size, the largest longitudinal d is 1.4 pC/N, along (x, y, z) = (−0.77, 0.60, 0.19). The largest voltage coefficient g of a plate with electrodes on its faces, which is d over the free crystal's permittivity, both along its normal, is 15.3 mV m/N, along (x, y, z) = (−0.77, 0.60, 0.19). The largest shear coefficient of any cut is 2.5 pC/N in size, with the field along (x, y, z) = (−0.52, 0.00, 0.86), and the shear in the plane normal to the field. The hydrostatic coefficient, which is the polarisation that an equal pressure on all sides gives, is 0.3 pC/N in size. For a field along the polar axis, in whichever sense gives the larger result, the least of the three principal strain coefficients is −1.2 pC/N.", "No total e here reaches 0.1 C/m², and two programs' values can differ by 0.02 C/m², so e and the figures that follow from it are rough."]}, "run_times": {"this_property": ["r²SCAN+rVV10 finite-difference Γ-point phonons with their ground state (8 atoms, 96 k-points): 2.4 min on 16 vCPUs (AMD EPYC).", "r²SCAN DFPT permittivity and Born charges with their ground state (8 atoms, 96 k-points, 320-point k-mesh for the density and further k-points of its own for the field's response): 99 s on 16 vCPUs (AMD EPYC).", "r²SCAN+rVV10 single point with Berry-phase polarisation, 9 runs (8 atoms, 6×6×6 k-mesh): 42 to 79 s each on 16 vCPUs (AMD EPYC), summing to 9.0 min.", "Together these used 3.5 vCPU-hours."]}}